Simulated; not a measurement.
{"formula": "CoOCl2", "space_group": "Immm", "property": "magnetic ground state among collinear orders", "method": {"name": "r²SCAN+U+rVV10 (U = 2.3 eV on Co)", "program": "dft", "known_error": "On oxides and halides with a U in our tests, it told rightly whether a magnet has a net moment or is an antiferromagnet in 158 of 184, missed measured ordered moments by 0.3 μB on average, and gave an order to 10 of 11 that really have none. Its competing phases and elements may have used any of our builds. Put on one zero, their energies agreed within 0.13 meV per atom in nine of ten, but about one magnetic run in fifty ended in another state."}, "notes": ["The moments are spins alone, and a site's is that within a sphere whose radius is about 0.4 of its atom's shortest bond.", "Moments that are too large can reverse the polarisation's sign, as they do in iron."], "caution": "Some of these results are doubtful; see the notes after them.", "values": {"magnetic_order": "ferromagnetic", "kind_of_order_is_decided_in_this_method": false, "net_moment_μB_per_formula_unit": 3.65, "magnetisation_T": 0.61, "site_moments_μB": {"Co": 2.29, "O": 0.56, "Cl": 0.21}, "spin_polarisation_at_fermi_level_percent": -30, "list_of_orders": [{"order": "parallel spins", "energy_meV_per_magnetic_atom": 0}, {"order": "spins opposed in none of the Co–Co pairs at 3.47 Å, none at 3.52 Å and all at 6.24 Å", "energy_meV_per_magnetic_atom": 1.8}, {"order": "spins opposed in half of the Co–Co pairs at 3.47 Å, none at 3.52 Å and 1/4 at 6.24 Å", "energy_meV_per_magnetic_atom": 10.1}, {"order": "spins opposed in all of the Co–Co pairs at 3.47 Å, none at 3.52 Å and half at 6.24 Å", "energy_meV_per_magnetic_atom": 22}, {"order": "spins opposed in all of the Co–Co pairs at 3.47 Å, all at 3.52 Å and half at 6.24 Å", "energy_meV_per_magnetic_atom": 132}]}, "structure": {"cell": {"a": 3.466, "b": 3.516, "c": 11.472}, "sites": [["Co", "2a", 0, 0, 0], ["O", "2d", 0.5, 0, 0.5], ["Cl", "4j", 0.5, 0, 0.1435]], "relaxed_in": "r²SCAN+U+rVV10 (U = 2.3 eV on Co)", "starting_structure": "a calculated one from the Alexandria database"}, "ground_state": {"method": "r²SCAN+U+rVV10", "program": "dft", "energy_above_hull_meV_per_atom": 292}, "notes_on_the_results": {"notes": ["By their coarse meshes of k-points, the list's energies can be several meV off.", "The polarisation is averaged over about 0.1 eV, and is negative since it favours the minority spin.", "The magnetic order is undecided, since the lowest states are too close to rank with confidence. One of them has opposed spins and no net moment, and the values are for another. The pairs that O bridges at over 140° are Co–O–Co at 3.52 Å (180°).", "This is the lowest state found from 11 collinear starts. The list's distances and energies, per Co, are from rougher runs with fewer k-points, on the structure relaxed from parallel spins. With the two compared states relaxed and with the full k-points, the best other state lies 2.5 meV per Co higher. The list leaves out further states, from +134 up.", "The electrons with a U may settle in several states, and this is the lowest that a search found in this cell.", "The crystal comes out as a metal with its U, which suits insulators: a U favours moments, and an order of charges or orbitals that would open a gap can be missed."]}}